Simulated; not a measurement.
{"formula": "Zn2TiO4", "space_group": "P4_322", "property": "elastic stiffness", "method": {"name": "r²SCAN, from the stresses under strains of about 1% with the atoms relaxed, at 0 K", "program": "dft", "known_error": "In our tests of r²SCAN on semiconductors and insulators without moments, the bulk modulus was typically 6% from the measured one (167 crystals), and the shear modulus 4%, mostly too high (57)."}, "notes": ["The constants are the independent ones, in Voigt's notation, with x along a and y in the plane of a and b.", "The first three moduli are a polycrystal's, as Hill's means of Reuss's and Voigt's bounds, and they give the sound speeds and the Debye temperature. The hydrostatic bulk modulus is a single crystal's, in the limit of zero pressure. The minimum conductivity is Cahill's estimate of what vibrations alone would carry in the same solid fully disordered, at high temperature, and isn't the crystal's.", "An elastically stable crystal can still have unstable vibrations.", "The remaining notes are on the crystal's structure and ground state.", "The gap in r²SCAN is typically 20 to 30% too narrow, by our tests."], "structure": {"cell": {"a": 6, "c": 8.38}, "sites": [["Zn", "4a", 0, 0.2432, 0], ["Zn", "4c", 0.2533, 0.2533, 0.625], ["Ti", "4b", 0.5, 0.2377, 0], ["O", "8d", 0.0244, 0.2647, 0.2502], ["O", "8d", 0.2651, 0.4845, 0.0168]], "relaxed_in": "r²SCAN", "starting_structure": "a measured one from the Crystallography Open Database"}, "values": {"bulk_modulus_GPa": 179, "shear_modulus_GPa": 65.6, "young_modulus_GPa": 175, "poisson_ratio": 0.34, "elastically_stable": true, "elastic_constants_GPa": {"C11": 282, "C12": 111, "C13": 150, "C33": 229, "C44": 89.2, "C66": 42.8}, "density_g_per_cm3": 5.34, "hydrostatic_bulk_modulus_GPa": 179, "bulk_modulus_bounds_GPa": [179, 179], "shear_modulus_bounds_GPa": [61.5, 69.7], "universal_anisotropy_index": 0.67, "bulk_over_shear_modulus": 2.73, "young_moduli_along_x_y_z_GPa": [183, 183, 115], "linear_compressibilities_along_x_y_z_per_TPa": [1.76, 1.76, 2.06], "longitudinal_sound_speed_km_per_s": 7.07, "transverse_sound_speed_km_per_s": 3.5, "mean_sound_speed_km_per_s": 3.93, "debye_temperature_K": 530, "minimum_lattice_thermal_conductivity_W_per_m_K": 1.6}, "measured": ["Measured on Zn2TiO4 (alloy, Fd-3m): bulk modulus 162 GPa (synchrotron XRD in a diamond-anvil cell).", "Measured on Zn2TiO4 (spinel, Fd-3m): density 5.12 g/cm³."], "ground_state": {"method": "r²SCAN", "program": "dft", "energy_above_hull_meV_per_atom": 12, "magnetic_order": "none"}, "run_times": {"this_property": ["r²SCAN relaxation in a fixed cell for the elastic constants, 5 runs (28 atoms, 64 k-points): from 28 s (1 step) to 59 s (7 steps) on 16 vCPUs (AMD EPYC), summing to 4.0 min."]}}